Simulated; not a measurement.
{"formula": "La3Ga5GeO14", "space_group": "P321", "property": "spin–orbit splittings at the band edges", "method": {"name": "r²SCAN with spin–orbit coupling", "program": "dft", "known_error": "In our tests on 11 semiconductors with no atom heavier than tellurium, r²SCAN's split-off energies were typically 5% under the measured ones (in Carrier and Wei, arXiv:cond-mat/0403409), while its gaps are usually too narrow, and its spin splittings have had only one test against measurement (Sakano et al., arXiv:1205.3005)."}, "notes": ["The bands, and so the gap, were made self-consistent with spin–orbit coupling, with no atom moved.", "Coordinates of k are in the reciprocal axes of the conventional cell.", "The remaining notes are on the crystal's structure and ground state.", "The gap in r²SCAN is typically 20 to 30% too narrow, by our tests."], "values": {"r²SCAN_gap_without_the_coupling_eV": 4.14, "r²SCAN_gap_with_the_coupling_eV": 4.13, "valence_top_at": "near k = (0, 0, 0.46)", "conduction_bottom_at": "Γ", "valence_spin_splitting_meV": 7, "valence_spin_splitting_coefficient_α_eV_Å": 0.07, "conduction_spin_splitting_meV": 0, "conduction_spin_splitting_coefficient_α_eV_Å": "under 0.05"}, "structure": {"cell": {"a": 8.234, "c": 5.067}, "sites": [["La", "3e", 0.4231, 0, 0], ["Ga", "2d", "1/3", "2/3", 0.4692], ["Ga", "3f", 0.7635, 0, 0.5], ["Ge", "1a", 0, 0, 0], ["O", "2d", "1/3", "2/3", 0.8245], ["O", "6g", 0.0785, 0.2122, 0.7731], ["O", "6g", 0.1491, 0.6946, 0.3064]], "relaxed_in": "r²SCAN", "starting_structure": "a guess, made by putting other elements into another crystal's structure, and relaxing or resizing it with learned potentials"}, "ground_state": {"method": "r²SCAN", "program": "dft", "energy_above_hull_meV_per_atom": 0, "magnetic_order": "none"}, "notes_on_the_results": {"notes": ["Without the coupling, neither edge is a threefold level that lies clear of the other bands, so no split-off energy is given.", "Spins at the valence edge: the band's two branches lie 7.2 meV apart. The edge lies 0.052 Å⁻¹ from A, where time reversal makes them meet, and 1.7 meV higher than the band there. Near A they part by 2αk, with a linear coefficient α of 0.07 eV Å along [0 0 1] and next to nothing across it. The spins keep mostly to one axis, along [0 0 1]. Their component along it makes up 100% of their squared length, with each direction of k weighted by its splitting squared. Rashba's pattern makes up 0% of the spins' squared length, with the same weights.", "Spins at the conduction edge: the band's two branches lie within 1 meV of each other. Near Γ they have no splitting that is linear in k, or one with a coefficient under 0.05 eV Å."]}, "run_times": {"this_property": ["r²SCAN+SOC single point with band energies (23 atoms, 36 k-points, with a search for the band edges over many further k-points): 71 s on 16 vCPUs (AMD EPYC)."]}}